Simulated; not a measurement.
{"series": "the reactions of one O vacancy (at O145, a vacancy of O) in a stack of amorphous Al₂O₃ on β-Ga₂O₃(-201), by the reagent", "what_changes": "the reagent", "about": "These values are gathered from the members' own records, and the series may have further members that aren't given here. A pair of members is compared in the methods that have both. The methods disagree on it if two put it in opposite orders, each by more than any stated margin, and it's otherwise too close to tell if one is within that margin. Signs are counted likewise. A percentage is null where the mean size is within the margin. Agreement between methods doesn't show that they're right.", "quantities": [{"quantity": "the barrier from the start, in eV", "methods_and_checks": [{"for": ["H that leaves", "a proton that strips its H"], "about": "Plane-wave PAW DFT, with waves that fade out about a cutoff of 510 eV and end at 561, the one k-point (¼, ¼, ¼) and 0.01 eV of Gaussian smearing. A learned potential proposed each route, and r²SCAN and HSE06 each relaxed its ends and its elastic band, unless a member's note says otherwise. The other hybrids are single points on HSE06's path, and the other functionals on r²SCAN's. Each member has its own lowest route, so the partner atoms can differ, as well as what the series changes. A route has a start and an end. Each is this route's own local minimum, with the reactants or the products side by side, and their lowest form can lie well under it. Against 10 measured activation energies of H₂'s reaction with dangling bonds and of the H's loss, with zero-point terms, HSE06 was 0.35 eV off on average (16% of their size). That missed our marks, but beat predicting no change between like cases. The others' mean misses were: HISS 0.36 eV (17%), r²SCAN 0.39 eV (18%). At the Si and Ge of a channel, its barriers counted from H₂ in the gas were on average 0.33 eV too low (21%), and its energies to free an H atom 0.48 eV too high (18%). Some of the measured barriers count from H₂ dissolved in the oxide, which could move that first error by 0.1 eV (6%) either way. Those are all in Si, SiGe, SiC or SiO₂, and no other material's, passivant's or step's energy was checked. On amorphous Al₂O₃ on β-Ga₂O₃(-201): The Al₂O₃ has partly ordered, following the crystal, with its O in five planes, so it is no true glass, though its band edges are taken as the glass's."}, {"for": ["H₂"], "about": "Plane-wave PAW DFT, with waves that fade out about a cutoff of 510 eV and end at 561, the one k-point (¼, ¼, ¼) and 0.01 eV of Gaussian smearing. A learned potential proposed each route, and r²SCAN and HSE06 each relaxed its ends and its elastic band, unless a member's note says otherwise. The other hybrids are single points on HSE06's path, and the other functionals on r²SCAN's. Each member has its own lowest route, so the partner atoms can differ, as well as what the series changes. A route has a start and an end. Each is this route's own local minimum, with the reactants or the products side by side, and their lowest form can lie well under it. A site alone was relaxed once from the clean stack's structure, with no search for lower forms. Against 10 measured activation energies of H₂'s reaction with dangling bonds and of the H's loss, with zero-point terms, HSE06 was 0.35 eV off on average (16% of their size). That missed our marks, but beat predicting no change between like cases. The others' mean misses were: HISS 0.36 eV (17%), r²SCAN 0.39 eV (18%). At the Si and Ge of a channel, its barriers counted from H₂ in the gas were on average 0.33 eV too low (21%), and its energies to free an H atom 0.48 eV too high (18%). Some of the measured barriers count from H₂ dissolved in the oxide, which could move that first error by 0.1 eV (6%) either way. Those are all in Si, SiGe, SiC or SiO₂, and no other material's, passivant's or step's energy was checked. On amorphous Al₂O₃ on β-Ga₂O₃(-201): The Al₂O₃ has partly ordered, following the crystal, with its O in five planes, so it is no true glass, though its band edges are taken as the glass's."}], "members": [{"member": "H that leaves", "note": "The step is H in the O vacancy → the vacancy + H on a nearby anion, in a cell of charge +1. In r²SCAN another route's end, with the products placed otherwise, lies 0.13 eV under this one's, so the barrier from there is that much higher.", "HSE06": 1.53, "HISS": 1.76, "r²SCAN": 1.52}, {"member": "H₂", "note": "The step is the O vacancy + H₂ → 2 H on its cations.", "HSE06": 0.25, "HISS": 0.23, "r²SCAN": 0.24, "r²SCAN+rVV10": 0.24, "RPBE": 0.27}, {"member": "a proton that strips its H", "note": "The step is H in the O vacancy + H on a nearby anion → the vacancy + H₂, in a cell of charge +2. In r²SCAN another route's start, with the reactants placed otherwise, lies 0.15 eV under this one's, so the barrier from there is that much higher.", "HSE06": 0.49, "HISS": 0.53, "r²SCAN": 0.4}], "agreement": {"margin": 0.05, "all methods": {"on_each_member's_sign": {"agree": 3, "disagree": 0}, "on_each_pair's_order": {"agree": 3, "disagree": 0}}, "HISS against HSE06": {"on_each_member's_sign": {"agree": 3, "disagree": 0}, "on_each_pair's_order": {"agree": 3, "disagree": 0}, "mean_difference": 0.0833, "mean_absolute_difference_as_percent_of_the_mean_size": 12.8, "mean_absolute_difference_in_changes_between_members_as_percent_of_their_mean_size": 19.5}, "r²SCAN against HSE06": {"on_each_member's_sign": {"agree": 3, "disagree": 0}, "on_each_pair's_order": {"agree": 3, "disagree": 0}, "mean_difference": -0.0367, "mean_absolute_difference_as_percent_of_the_mean_size": 4.8, "mean_absolute_difference_in_changes_between_members_as_percent_of_their_mean_size": 6.2}}}, {"quantity": "the reverse barrier, in eV", "methods_and_checks": [{"for": ["H that leaves", "a proton that strips its H"], "about": "Plane-wave PAW DFT, with waves that fade out about a cutoff of 510 eV and end at 561, the one k-point (¼, ¼, ¼) and 0.01 eV of Gaussian smearing. A learned potential proposed each route, and r²SCAN and HSE06 each relaxed its ends and its elastic band, unless a member's note says otherwise. The other hybrids are single points on HSE06's path, and the other functionals on r²SCAN's. Each member has its own lowest route, so the partner atoms can differ, as well as what the series changes. A route has a start and an end. Each is this route's own local minimum, with the reactants or the products side by side, and their lowest form can lie well under it. Against 10 measured activation energies of H₂'s reaction with dangling bonds and of the H's loss, with zero-point terms, HSE06 was 0.35 eV off on average (16% of their size). That missed our marks, but beat predicting no change between like cases. The others' mean misses were: HISS 0.36 eV (17%), r²SCAN 0.39 eV (18%). At the Si and Ge of a channel, its barriers counted from H₂ in the gas were on average 0.33 eV too low (21%), and its energies to free an H atom 0.48 eV too high (18%). Some of the measured barriers count from H₂ dissolved in the oxide, which could move that first error by 0.1 eV (6%) either way. Those are all in Si, SiGe, SiC or SiO₂, and no other material's, passivant's or step's energy was checked. On amorphous Al₂O₃ on β-Ga₂O₃(-201): The Al₂O₃ has partly ordered, following the crystal, with its O in five planes, so it is no true glass, though its band edges are taken as the glass's."}, {"for": ["H₂"], "about": "Plane-wave PAW DFT, with waves that fade out about a cutoff of 510 eV and end at 561, the one k-point (¼, ¼, ¼) and 0.01 eV of Gaussian smearing. A learned potential proposed each route, and r²SCAN and HSE06 each relaxed its ends and its elastic band, unless a member's note says otherwise. The other hybrids are single points on HSE06's path, and the other functionals on r²SCAN's. Each member has its own lowest route, so the partner atoms can differ, as well as what the series changes. A route has a start and an end. Each is this route's own local minimum, with the reactants or the products side by side, and their lowest form can lie well under it. A site alone was relaxed once from the clean stack's structure, with no search for lower forms. Against 10 measured activation energies of H₂'s reaction with dangling bonds and of the H's loss, with zero-point terms, HSE06 was 0.35 eV off on average (16% of their size). That missed our marks, but beat predicting no change between like cases. The others' mean misses were: HISS 0.36 eV (17%), r²SCAN 0.39 eV (18%). At the Si and Ge of a channel, its barriers counted from H₂ in the gas were on average 0.33 eV too low (21%), and its energies to free an H atom 0.48 eV too high (18%). Some of the measured barriers count from H₂ dissolved in the oxide, which could move that first error by 0.1 eV (6%) either way. Those are all in Si, SiGe, SiC or SiO₂, and no other material's, passivant's or step's energy was checked. On amorphous Al₂O₃ on β-Ga₂O₃(-201): The Al₂O₃ has partly ordered, following the crystal, with its O in five planes, so it is no true glass, though its band edges are taken as the glass's."}], "members": [{"member": "H that leaves", "note": "The step is H in the O vacancy → the vacancy + H on a nearby anion, in a cell of charge +1. In r²SCAN another route's end, with the products placed otherwise, lies 0.13 eV under this one's, so the barrier from there is that much higher.", "HSE06": 0.4, "HISS": 0.44, "r²SCAN": 0.32}, {"member": "H₂", "note": "The step is the O vacancy + H₂ → 2 H on its cations.", "HSE06": 1.25, "HISS": 1.43, "r²SCAN": 1.31, "r²SCAN+rVV10": 1.3, "RPBE": 0.98}, {"member": "a proton that strips its H", "note": "The step is H in the O vacancy + H on a nearby anion → the vacancy + H₂, in a cell of charge +2. In r²SCAN another route's start, with the reactants placed otherwise, lies 0.15 eV under this one's, so the barrier from there is that much higher.", "HSE06": 0.22, "HISS": 0.28, "r²SCAN": 0.22}], "agreement": {"margin": 0.05, "all methods": {"on_each_member's_sign": {"agree": 3, "disagree": 0}, "on_each_pair's_order": {"agree": 3, "disagree": 0}}, "HISS against HSE06": {"on_each_member's_sign": {"agree": 3, "disagree": 0}, "on_each_pair's_order": {"agree": 3, "disagree": 0}, "mean_difference": 0.0933, "mean_absolute_difference_as_percent_of_the_mean_size": 15.0, "mean_absolute_difference_in_changes_between_members_as_percent_of_their_mean_size": 13.6}, "r²SCAN against HSE06": {"on_each_member's_sign": {"agree": 3, "disagree": 0}, "on_each_pair's_order": {"agree": 3, "disagree": 0}, "mean_difference": -0.00667, "mean_absolute_difference_as_percent_of_the_mean_size": 7.5, "mean_absolute_difference_in_changes_between_members_as_percent_of_their_mean_size": 13.6}}}, {"quantity": "the reaction energy, in eV", "methods_and_checks": [{"for": ["H that leaves", "a proton that strips its H"], "about": "Plane-wave PAW DFT, with waves that fade out about a cutoff of 510 eV and end at 561, the one k-point (¼, ¼, ¼) and 0.01 eV of Gaussian smearing. A learned potential proposed each route, and r²SCAN and HSE06 each relaxed its ends and its elastic band, unless a member's note says otherwise. The other hybrids are single points on HSE06's path, and the other functionals on r²SCAN's. Each member has its own lowest route, so the partner atoms can differ, as well as what the series changes. A route has a start and an end. Each is this route's own local minimum, with the reactants or the products side by side, and their lowest form can lie well under it. Against 10 measured activation energies of H₂'s reaction with dangling bonds and of the H's loss, with zero-point terms, HSE06 was 0.35 eV off on average (16% of their size). That missed our marks, but beat predicting no change between like cases. The others' mean misses were: HISS 0.36 eV (17%), r²SCAN 0.39 eV (18%). At the Si and Ge of a channel, its barriers counted from H₂ in the gas were on average 0.33 eV too low (21%), and its energies to free an H atom 0.48 eV too high (18%). Some of the measured barriers count from H₂ dissolved in the oxide, which could move that first error by 0.1 eV (6%) either way. Those are all in Si, SiGe, SiC or SiO₂, and no other material's, passivant's or step's energy was checked. On amorphous Al₂O₃ on β-Ga₂O₃(-201): The Al₂O₃ has partly ordered, following the crystal, with its O in five planes, so it is no true glass, though its band edges are taken as the glass's."}, {"for": ["H₂"], "about": "Plane-wave PAW DFT, with waves that fade out about a cutoff of 510 eV and end at 561, the one k-point (¼, ¼, ¼) and 0.01 eV of Gaussian smearing. A learned potential proposed each route, and r²SCAN and HSE06 each relaxed its ends and its elastic band, unless a member's note says otherwise. The other hybrids are single points on HSE06's path, and the other functionals on r²SCAN's. Each member has its own lowest route, so the partner atoms can differ, as well as what the series changes. A route has a start and an end. Each is this route's own local minimum, with the reactants or the products side by side, and their lowest form can lie well under it. A site alone was relaxed once from the clean stack's structure, with no search for lower forms. Against 10 measured activation energies of H₂'s reaction with dangling bonds and of the H's loss, with zero-point terms, HSE06 was 0.35 eV off on average (16% of their size). That missed our marks, but beat predicting no change between like cases. The others' mean misses were: HISS 0.36 eV (17%), r²SCAN 0.39 eV (18%). At the Si and Ge of a channel, its barriers counted from H₂ in the gas were on average 0.33 eV too low (21%), and its energies to free an H atom 0.48 eV too high (18%). Some of the measured barriers count from H₂ dissolved in the oxide, which could move that first error by 0.1 eV (6%) either way. Those are all in Si, SiGe, SiC or SiO₂, and no other material's, passivant's or step's energy was checked. On amorphous Al₂O₃ on β-Ga₂O₃(-201): The Al₂O₃ has partly ordered, following the crystal, with its O in five planes, so it is no true glass, though its band edges are taken as the glass's."}], "members": [{"member": "H that leaves", "note": "The step is H in the O vacancy → the vacancy + H on a nearby anion, in a cell of charge +1. In r²SCAN another route's end, with the products placed otherwise, lies 0.13 eV under this one's, so the barrier from there is that much higher.", "HSE06": 1.13, "HISS": 1.33, "r²SCAN": 1.21}, {"member": "H₂", "note": "The step is the O vacancy + H₂ → 2 H on its cations.", "HSE06": -1.0, "HISS": -1.2, "r²SCAN": -1.08, "r²SCAN+rVV10": -1.06, "RPBE": -0.71}, {"member": "a proton that strips its H", "note": "The step is H in the O vacancy + H on a nearby anion → the vacancy + H₂, in a cell of charge +2. In r²SCAN another route's start, with the reactants placed otherwise, lies 0.15 eV under this one's, so the barrier from there is that much higher.", "HSE06": 0.27, "HISS": 0.25, "r²SCAN": 0.18}], "agreement": {"margin": 0.05, "all methods": {"on_each_member's_sign": {"agree": 3, "disagree": 0}, "on_each_pair's_order": {"agree": 3, "disagree": 0}}, "HISS against HSE06": {"on_each_member's_sign": {"agree": 3, "disagree": 0}, "on_each_pair's_order": {"agree": 3, "disagree": 0}, "mean_difference": -0.00667, "mean_absolute_difference_as_percent_of_the_mean_size": 17.5, "mean_absolute_difference_in_changes_between_members_as_percent_of_their_mean_size": 18.8}, "r²SCAN against HSE06": {"on_each_member's_sign": {"agree": 3, "disagree": 0}, "on_each_pair's_order": {"agree": 3, "disagree": 0}, "mean_difference": -0.03, "mean_absolute_difference_as_percent_of_the_mean_size": 10.4, "mean_absolute_difference_in_changes_between_members_as_percent_of_their_mean_size": 8.0}}}]}